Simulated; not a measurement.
{"material": "amorphous Ta₂O₅ on InAlAs₂", "family": "amorphous insulators on silicon, germanium and other cubic channels", "design": {"channel": "InAlAs2", "host": "Ta", "guest": null, "share": 0.3, "nitrogen": 0}, "what": "one periodic stack of amorphous Ta₂O₅ and InAlAs₂(001), with two interfaces", "formula": "Al24In24Ta38As40O107", "method": "A stack is periodic, with two abrupt interfaces on InAlAs₂(001), and has no native oxide, interlayer, hydrogen or fixed charge. Both of the channel's faces end in Al and In. The insulator has just enough extra anions to take the electrons of the faces' cut bonds. The channel is an unstrained, ordered cell of eight atoms, and not a random alloy. The insulator was melted and quenched between the faces by the learned potential PET-MAD, with every mass set to 25 u, under restraints that keep the channel whole, its back bonds free of anions, the anions apart and the film unpolarised. Then r²SCAN relaxed it for up to about eight steps at one k-point, with the channel's inner planes held, and lined up the two sides by the potentials at their atoms. The insulator's edges are medians over 6 cells of the glass alone, which PET-MAD quenched and r²SCAN relaxed. They are from PBE0 with 1/ε∞ of exact exchange, in one snapshot of PET-MAD's zero-point and 300 K vibrations. The channel's edges are HSE06's at r²SCAN's lattice, with the valence edge raised as spin–orbit coupling raises r²SCAN's. The code is our DFT code, but for the channel's lattice and spin–orbit shift and the glass's ε∞, which are VASP's.", "check_against_measurements": {"summary": "This method failed its check, against internal photoemission from one group on 12 channels and photoemission from seven groups on silicon. Between channels, a change in the insulator's conduction edge over the channel's valence edge was 0.68 eV off (root mean square), where 0.5 was allowed and predicting no change gives 0.70. A change of insulator was 0.69 eV off for electrons, against 0.64, and 0.87 for holes, against 0.92. Without silica, both were about twice as far off as predicting no change. Against internal photoemission, the conduction edges of insulators other than silica lay 0.5 eV too low on silicon, on average, and 0.5 eV too high on germanium. Barriers for holes were 0.7 eV too high on average, and Al₂O₃'s and HfO₂'s on silicon 0.9 to 2.3 eV too high. Nine of the alloy channels weren't compared, SiGe among them. The channel's gap, which the barrier for electrons subtracts, is unchecked, as are the density, the permittivity and the bonds.", "properties": {}}, "caveats": ["The potential feels no long-range field, and it sets where the ions near the interface end up, and so the interface's dipole. Melting eight pairs again in r²SCAN moved their mean barriers by up to 0.7 eV, and the standard errors leave that out.", "A stack has a gap if r²SCAN gives it over 0.3 eV at its one k-point. The others are averaged in, and the mean is unsound if they are the majority.", "By our own rule, a cell is partly crystallised if its cations' strongest Bragg peak is over half a perfect crystal's. Glassy ones have 0.15 to 0.4 of it, and some lie between.", "The hybrid's gaps of these glasses can miss those of real films by about 2 eV either way. Silica's is 9.9 eV against a measured 8.9 (Afanas'ev and Stesmans, 2000)."], "this_stack": {"electron_barrier_ev": 0.927, "hole_barrier_ev": 3.391, "r2scan_gap_at_one_k_point_ev": 1.695}, "mean_of_all_stacks": {"electron_barrier_ev": 0.984, "hole_barrier_ev": 3.334, "percent_with_a_gap": 100.0}, "partly_crystallised": false, "strongest_bragg_peak_of_the_cations": 0.304, "mean_atom_of_the_channel_faces": {"bonds_to_insulator_anions": 2.0, "bonds_to_insulator_cations": 0.25, "bonds_along_the_face": 0.0, "share_with_under_four_bonds": 0.125}, "largest_force_left_ev_angstrom": 0.183, "quench_ps": 13.8, "structure_from_learned_potential": {"lattice_angstrom": [[11.771, 0.0, 0.0], [0.0, 11.771, 0.0], [0.0, 0.0, 34.794]], "sites_fractional": [["Al", 0.981, 0.9955, 0.4178], ["In", 0.2084, 0.2061, 0.4234], ["Al", 0.0118, 0.5209, 0.4232], ["In", 0.2194, 0.7228, 0.4196], ["Al", 0.5413, 0.0212, 0.4258], ["In", 0.7433, 0.2452, 0.4232], ["Al", 0.5114, 0.5212, 0.4287], ["In", 0.79, 0.7905, 0.413], ["As", 0.1119, 0.3713, 0.3835], ["As", 0.3863, 0.1213, 0.3858], ["As", 0.1137, 0.8769, 0.379], ["As", 0.3861, 0.6253, 0.383], ["As", 0.6164, 0.3876, 0.3839], ["As", 0.8826, 0.1357, 0.3777], ["As", 0.6136, 0.8771, 0.3793], ["As", 0.8928, 0.6286, 0.3772], ["Al", 0.0017, 0.2537, 0.3377], ["In", 0.2544, 0.0016, 0.3392], ["Al", 0.0043, 0.7543, 0.3363], ["In", 0.2518, 0.4959, 0.3403], ["Al", 0.4992, 0.2547, 0.3419], ["In", 0.7504, 0.0035, 0.3376], ["Al", 0.4986, 0.7486, 0.3389], ["In", 0.7502, 0.5014, 0.3388], ["As", 0.1142, 0.125, 0.296], ["As", 0.3858, 0.375, 0.296], ["As", 0.1142, 0.625, 0.296], ["As", 0.3858, 0.875, 0.296], ["As", 0.6142, 0.125, 0.296], ["As", 0.8858, 0.375, 0.296], ["As", 0.6142, 0.625, 0.296], ["As", 0.8858, 0.875, 0.296], ["Al", 0.0, 0.0, 0.2537], ["In", 0.25, 0.25, 0.2537], ["Al", 0.0, 0.5, 0.2537], ["In", 0.25, 0.75, 0.2537], ["Al", 0.5, 0.0, 0.2537], ["In", 0.75, 0.25, 0.2537], ["Al", 0.5, 0.5, 0.2537], ["In", 0.75, 0.75, 0.2537], ["As", 0.1142, 0.375, 0.2114], ["As", 0.3858, 0.125, 0.2114], ["As", 0.1142, 0.875, 0.2114], ["As", 0.3858, 0.625, 0.2114], ["As", 0.6142, 0.375, 0.2114], ["As", 0.8858, 0.125, 0.2114], ["As", 0.6142, 0.875, 0.2114], ["As", 0.8858, 0.625, 0.2114], ["Al", 0.0, 0.25, 0.1692], ["In", 0.25, 0.0, 0.1692], ["Al", 0.0, 0.75, 0.1692], ["In", 0.25, 0.5, 0.1692], ["Al", 0.5, 0.25, 0.1692], ["In", 0.75, 0.0, 0.1692], ["Al", 0.5, 0.75, 0.1692], ["In", 0.75, 0.5, 0.1692], ["As", 0.1142, 0.125, 0.1269], ["As", 0.3858, 0.375, 0.1269], ["As", 0.1142, 0.625, 0.1269], ["As", 0.3858, 0.875, 0.1269], ["As", 0.6142, 0.125, 0.1269], ["As", 0.8858, 0.375, 0.1269], ["As", 0.6142, 0.625, 0.1269], ["As", 0.8858, 0.875, 0.1269], ["Al", 0.0072, 0.9917, 0.0862], ["In", 0.2645, 0.2394, 0.0831], ["Al", 0.9937, 0.5033, 0.0848], ["In", 0.2394, 0.7631, 0.0853], ["Al", 0.4968, 0.0077, 0.0834], ["In", 0.7383, 0.2653, 0.0837], ["Al", 0.5054, 0.493, 0.086], ["In", 0.7609, 0.7442, 0.0852], ["As", 0.1233, 0.3778, 0.0475], ["As", 0.393, 0.1248, 0.0328], ["As", 0.1029, 0.8697, 0.0388], ["As", 0.3884, 0.629, 0.0509], ["As", 0.6016, 0.3787, 0.0381], ["As", 0.8898, 0.1275, 0.0538], ["As", 0.6369, 0.894, 0.0494], ["As", 0.8953, 0.6304, 0.0385], ["Al", 0.0202, 0.2328, 0.0137], ["In", 0.2329, 0.0042, 0.9966], ["Al", 0.0137, 0.7226, 0.9802], ["In", 0.2253, 0.5408, 0.0124], ["Al", 0.5227, 0.2039, 0.9738], ["In", 0.7554, 0.0339, 0.0046], ["Al", 0.5218, 0.7565, 0.0184], ["In", 0.7165, 0.545, 0.0053], ["O", 0.0976, 0.4291, 0.8985], ["O", 0.369, 0.3061, 0.8394], ["O", 0.9615, 0.0006, 0.8418], ["O", 0.3529, 0.1421, 0.5846], ["O", 0.1863, 0.8453, 0.6647], ["Ta", 0.7575, 0.1979, 0.5283], ["O", 0.9321, 0.5362, 0.7833], ["Ta", 0.8347, 0.4522, 0.4967], ["O", 0.826, 0.8125, 0.8801], ["O", 0.9917, 0.7438, 0.5328], ["Ta", 0.7911, 0.6733, 0.9107], ["O", 0.6834, 0.0472, 0.5183], ["Ta", 0.5739, 0.467, 0.9247], ["O", 0.609, 0.264, 0.5279], ["O", 0.7294, 0.3443, 0.6242], ["O", 0.8005, 0.285, 0.4813], ["O", 0.4548, 0.6766, 0.7499], ["Ta", 0.781, 0.4826, 0.5951], ["O", 0.3345, 0.7325, 0.9206], ["O", 0.9439, 0.2247, 0.8995], ["O", 0.1854, 0.568, 0.7497], ["O", 0.1209, 0.6241, 0.9789], ["O", 0.4533, 0.6219, 0.8182], ["O", 0.1655, 0.8821, 0.8687], ["Ta", 0.4425, 0.039, 0.609], ["O", 0.8462, 0.9985, 0.7484], ["Ta", 0.2192, 0.9002, 0.7682], ["Ta", 0.1935, 0.809, 0.9167], ["Ta", 0.5823, 0.6038, 0.7779], ["Ta", 0.574, 0.8319, 0.7278], ["O", 0.6512, 0.5488, 0.7303], ["O", 0.807, 0.3698, 0.5497], ["O", 0.8138, 0.8675, 0.6269], ["O", 0.7886, 0.6151, 0.4951], ["O", 0.4451, 0.13, 0.9375], ["O", 0.8841, 0.9083, 0.4392], ["O", 0.6265, 0.1297, 0.4383], ["Ta", 0.0251, 0.3228, 0.868], ["Ta", 0.1797, 0.5519, 0.8664], ["O", 0.2793, 0.9534, 0.9348], ["O", 0.2719, 0.9937, 0.7271], ["O", 0.6481, 0.1453, 0.9832], ["O", 0.8578, 0.5835, 0.8728], ["O", 0.3792, 0.308, 0.5278], ["O", 0.1638, 0.1107, 0.5464], ["O", 0.4398, 0.8187, 0.9824], ["O", 0.9287, 0.5389, 0.5949], ["O", 0.6538, 0.7518, 0.7662], ["O", 0.6635, 0.4513, 0.4934], ["O", 0.6481, 0.742, 0.6895], ["Ta", 0.3226, 0.925, 0.6802], ["Ta", 0.9174, 0.8555, 0.7409], ["O", 0.1905, 0.0348, 0.8041], ["Ta", 0.7505, 0.6169, 0.6944], ["Ta", 0.3141, 0.1625, 0.5292], ["Ta", 0.0313, 0.6114, 0.556], ["O", 0.935, 0.2623, 0.9739], ["O", 0.1057, 0.6128, 0.443], ["O", 0.7459, 0.5655, 0.6437], ["O", 0.5024, 0.0471, 0.858], ["Ta", 0.164, 0.4319, 0.7755], ["O", 0.701, 0.9776, 0.827], ["Ta", 0.2882, 0.1883, 0.8154], ["Ta", 0.9204, 0.9584, 0.6416], ["O", 0.8548, 0.1038, 0.6488], ["Ta", 0.7342, 0.1102, 0.7311], ["O", 0.5471, 0.4433, 0.7921], ["O", 0.0489, 0.9395, 0.6072], ["O", 0.641, 0.1362, 0.7735], ["O", 0.5102, 0.9465, 0.5708], ["O", 0.3309, 0.9099, 0.6199], ["Ta", 0.4399, 0.4566, 0.8312], ["O", 0.1259, 0.6696, 0.8976], ["O", 0.064, 0.0917, 0.4455], ["O", 0.8511, 0.4801, 0.7063], ["O", 0.2507, 0.7669, 0.7386], ["O", 0.214, 0.1854, 0.4841], ["O", 0.1094, 0.6964, 0.603], ["O", 0.3266, 0.5115, 0.8738], ["Ta", 0.8288, 0.511, 0.8214], ["O", 0.1749, 0.6304, 0.5328], ["Ta", 0.5505, 0.0365, 0.806], ["Ta", 0.4044, 0.0229, 0.9029], ["O", 0.2292, 0.8504, 0.5566], ["O", 0.4904, 0.8885, 0.9112], ["Ta", 0.6327, 0.6288, 0.5092], ["O", 0.9743, 0.4989, 0.5221], ["Ta", 0.8802, 0.3892, 0.7474], ["O", 0.8942, 0.3771, 0.8462], ["O", 0.0827, 0.0612, 0.9091], ["O", 0.4132, 0.1209, 0.7928], ["Ta", 0.1553, 0.7885, 0.5142], ["Ta", 0.1715, 0.8385, 0.6097], ["Ta", 0.9737, 0.1325, 0.9447], ["O", 0.0397, 0.3637, 0.749], ["O", 0.0737, 0.9318, 0.5032], ["O", 0.2004, 0.6408, 0.8228], ["O", 0.4196, 0.0581, 0.5145], ["O", 0.6783, 0.178, 0.6859], ["O", 0.4383, 0.8339, 0.6953], ["O", 0.8618, 0.7194, 0.7183], ["O", 0.2846, 0.0868, 0.868], ["Ta", 0.5128, 0.3908, 0.5091], ["Ta", 0.4906, 0.7444, 0.9379], ["O", 0.0813, 0.8337, 0.9526], ["O", 0.8862, 0.7032, 0.9516], ["O", 0.5791, 0.1244, 0.6177], ["O", 0.4068, 0.0538, 0.664], ["O", 0.8663, 0.0266, 0.9557], ["O", 0.8661, 0.8128, 0.7952], ["Ta", 0.8354, 0.9026, 0.8366], ["O", 0.2522, 0.7927, 0.4738], ["O", 0.1112, 0.4365, 0.8273], ["O", 0.6093, 0.7894, 0.5196], ["O", 0.7686, 0.3972, 0.7869], ["O", 0.4578, 0.4136, 0.4595], ["O", 0.7793, 0.1608, 0.5804], ["O", 0.4683, 0.5726, 0.9383], ["O", 0.3071, 0.8178, 0.8033], ["O", 0.0956, 0.127, 0.9851], ["O", 0.5584, 0.4441, 0.8722], ["O", 0.5192, 0.9333, 0.4654], ["Ta", 0.0675, 0.0881, 0.5025], ["O", 0.5328, 0.3382, 0.9505], ["O", 0.9245, 0.1344, 0.5176], ["O", 0.9633, 0.9102, 0.691], ["O", 0.6522, 0.9654, 0.7166], ["O", 0.1192, 0.2068, 0.8442], ["O", 0.234, 0.2805, 0.7758], ["O", 0.9062, 0.4506, 0.4488], ["Ta", 0.1181, 0.0321, 0.8581], ["Ta", 0.7201, 0.1882, 0.6314], ["O", 0.0612, 0.8669, 0.7633], ["O", 0.6357, 0.7139, 0.9101], ["O", 0.322, 0.4799, 0.7908], ["O", 0.5728, 0.6263, 0.4585], ["O", 0.4999, 0.5355, 0.5302], ["O", 0.8398, 0.2361, 0.7361], ["O", 0.6061, 0.6804, 0.9862], ["Ta", 0.3076, 0.6623, 0.7779], ["O", 0.7213, 0.5232, 0.9383], ["Ta", 0.5608, 0.9477, 0.5169], ["O", 0.5097, 0.918, 0.7757], ["O", 0.698, 0.6029, 0.8178], ["O", 0.6964, 0.5721, 0.5632]]}, "structure_after_r2scan": {"lattice_angstrom": [[11.771, 0.0, 0.0], [0.0, 11.771, 0.0], [0.0, 0.0, 34.794]], "sites_fractional": [["Al", 0.9739, 0.9892, 0.4143], ["In", 0.2, 0.2027, 0.4238], ["Al", 0.0044, 0.534, 0.4282], ["In", 0.2213, 0.7235, 0.4179], ["Al", 0.5322, 0.0142, 0.4254], ["In", 0.7369, 0.2326, 0.421], ["Al", 0.504, 0.5028, 0.4269], ["In", 0.7795, 0.7849, 0.413], ["As", 0.1073, 0.3769, 0.3869], ["As", 0.3808, 0.1227, 0.3866], ["As", 0.1131, 0.8736, 0.378], ["As", 0.3826, 0.6179, 0.3825], ["As", 0.6154, 0.3801, 0.3825], ["As", 0.8799, 0.1329, 0.3755], ["As", 0.6077, 0.873, 0.3789], ["As", 0.8907, 0.6282, 0.3781], ["Al", 0.0015, 0.2563, 0.3383], ["In", 0.2544, 0.0019, 0.3388], ["Al", 0.002, 0.7518, 0.336], ["In", 0.2466, 0.4913, 0.3399], ["Al", 0.4964, 0.2512, 0.3411], ["In", 0.7463, 0.9984, 0.337], ["Al", 0.495, 0.7452, 0.3383], ["In", 0.7497, 0.499, 0.3388], ["As", 0.1142, 0.125, 0.296], ["As", 0.3858, 0.375, 0.296], ["As", 0.1142, 0.625, 0.296], ["As", 0.3858, 0.875, 0.296], ["As", 0.6142, 0.125, 0.296], ["As", 0.8858, 0.375, 0.296], ["As", 0.6142, 0.625, 0.296], ["As", 0.8858, 0.875, 0.296], ["Al", 0.0, 0.0, 0.2537], ["In", 0.25, 0.25, 0.2537], ["Al", 0.0, 0.5, 0.2537], ["In", 0.25, 0.75, 0.2537], ["Al", 0.5, 0.0, 0.2537], ["In", 0.75, 0.25, 0.2537], ["Al", 0.5, 0.5, 0.2537], ["In", 0.75, 0.75, 0.2537], ["As", 0.1142, 0.375, 0.2114], ["As", 0.3858, 0.125, 0.2114], ["As", 0.1142, 0.875, 0.2114], ["As", 0.3858, 0.625, 0.2114], ["As", 0.6142, 0.375, 0.2114], ["As", 0.8858, 0.125, 0.2114], ["As", 0.6142, 0.875, 0.2114], ["As", 0.8858, 0.625, 0.2114], ["Al", 0.0, 0.25, 0.1692], ["In", 0.25, 0.0, 0.1692], ["Al", 0.0, 0.75, 0.1692], ["In", 0.25, 0.5, 0.1692], ["Al", 0.5, 0.25, 0.1692], ["In", 0.75, 0.0, 0.1692], ["Al", 0.5, 0.75, 0.1692], ["In", 0.75, 0.5, 0.1692], ["As", 0.1142, 0.125, 0.1269], ["As", 0.3858, 0.375, 0.1269], ["As", 0.1142, 0.625, 0.1269], ["As", 0.3858, 0.875, 0.1269], ["As", 0.6142, 0.125, 0.1269], ["As", 0.8858, 0.375, 0.1269], ["As", 0.6142, 0.625, 0.1269], ["As", 0.8858, 0.875, 0.1269], ["Al", 0.0063, 0.9925, 0.0852], ["In", 0.2604, 0.2449, 0.0808], ["Al", 0.0006, 0.4983, 0.0827], ["In", 0.2384, 0.7624, 0.0851], ["Al", 0.4968, 0.0031, 0.0833], ["In", 0.7383, 0.2647, 0.0842], ["Al", 0.5035, 0.4928, 0.0848], ["In", 0.7615, 0.7421, 0.0856], ["As", 0.129, 0.3837, 0.0383], ["As", 0.3851, 0.1106, 0.0319], ["As", 0.0902, 0.8553, 0.0391], ["As", 0.3874, 0.6323, 0.0487], ["As", 0.5885, 0.3619, 0.0386], ["As", 0.8921, 0.1329, 0.0523], ["As", 0.637, 0.8878, 0.0489], ["As", 0.8821, 0.6161, 0.0368], ["Al", 0.0237, 0.227, 0.0083], ["In", 0.2239, 0.9839, 0.9984], ["Al", 0.9712, 0.6928, 0.9764], ["In", 0.2411, 0.5507, 0.9998], ["Al", 0.5018, 0.1479, 0.9695], ["In", 0.7525, 0.0307, 0.0063], ["Al", 0.5269, 0.7533, 0.0151], ["In", 0.7024, 0.5204, 0.0043], ["O", 0.063, 0.3845, 0.8925], ["O", 0.3386, 0.255, 0.8381], ["O", 0.9414, 0.9309, 0.8425], ["O", 0.3311, 0.1189, 0.5842], ["O", 0.1609, 0.8198, 0.6598], ["Ta", 0.7471, 0.1714, 0.5245], ["O", 0.8948, 0.4794, 0.7806], ["Ta", 0.8253, 0.4304, 0.4953], ["O", 0.7896, 0.7422, 0.8733], ["O", 0.9708, 0.7101, 0.5306], ["Ta", 0.7568, 0.6095, 0.9068], ["O", 0.6715, 0.0195, 0.5161], ["Ta", 0.5435, 0.417, 0.9267], ["O", 0.5991, 0.2366, 0.5221], ["O", 0.7152, 0.3083, 0.6226], ["O", 0.7972, 0.2664, 0.479], ["O", 0.4211, 0.6266, 0.7464], ["Ta", 0.7639, 0.4494, 0.5931], ["O", 0.3017, 0.6742, 0.9406], ["O", 0.9202, 0.1797, 0.897], ["O", 0.163, 0.5047, 0.7441], ["O", 0.1108, 0.6359, 0.9723], ["O", 0.4205, 0.5725, 0.8153], ["O", 0.1491, 0.8278, 0.8749], ["Ta", 0.4227, 0.011, 0.6055], ["O", 0.8095, 0.9421, 0.7408], ["Ta", 0.191, 0.8503, 0.7641], ["Ta", 0.1601, 0.7526, 0.9272], ["Ta", 0.5478, 0.5524, 0.7763], ["Ta", 0.5355, 0.7754, 0.7249], ["O", 0.6124, 0.495, 0.7284], ["O", 0.7922, 0.3404, 0.548], ["O", 0.7738, 0.8442, 0.6131], ["O", 0.7772, 0.592, 0.4958], ["O", 0.4296, 0.0607, 0.9351], ["O", 0.8747, 0.9067, 0.4361], ["O", 0.6216, 0.1188, 0.4389], ["Ta", 0.999, 0.2691, 0.8625], ["Ta", 0.145, 0.5065, 0.8629], ["O", 0.2522, 0.8995, 0.9369], ["O", 0.2552, 0.9419, 0.7248], ["O", 0.6378, 0.114, 0.9762], ["O", 0.8199, 0.5096, 0.8709], ["O", 0.3689, 0.2858, 0.5263], ["O", 0.1511, 0.0759, 0.5429], ["O", 0.4507, 0.8107, 0.9768], ["O", 0.9082, 0.5102, 0.5933], ["O", 0.6199, 0.6982, 0.7636], ["O", 0.6527, 0.4283, 0.4912], ["O", 0.6171, 0.6893, 0.688], ["Ta", 0.3011, 0.8862, 0.675], ["Ta", 0.8873, 0.8036, 0.7344], ["O", 0.1627, 0.9758, 0.8035], ["Ta", 0.719, 0.5623, 0.6941], ["Ta", 0.3007, 0.1404, 0.5282], ["Ta", 0.0172, 0.5843, 0.5551], ["O", 0.935, 0.2428, 0.9686], ["O", 0.0859, 0.6394, 0.4512], ["O", 0.7211, 0.5245, 0.6424], ["O", 0.4788, 0.9811, 0.8564], ["Ta", 0.1385, 0.3717, 0.7713], ["O", 0.6799, 0.9233, 0.822], ["Ta", 0.2597, 0.1339, 0.8147], ["Ta", 0.8861, 0.916, 0.6338], ["O", 0.8337, 0.0644, 0.6446], ["Ta", 0.6951, 0.0545, 0.7266], ["O", 0.5139, 0.3915, 0.7922], ["O", 0.0193, 0.9037, 0.6014], ["O", 0.6056, 0.0819, 0.7697], ["O", 0.4902, 0.9167, 0.568], ["O", 0.3041, 0.8834, 0.6143], ["Ta", 0.4077, 0.406, 0.8313], ["O", 0.107, 0.6254, 0.8954], ["O", 0.0579, 0.0819, 0.4425], ["O", 0.8124, 0.4183, 0.704], ["O", 0.2084, 0.7104, 0.7366], ["O", 0.2021, 0.1663, 0.4834], ["O", 0.0944, 0.6635, 0.6008], ["O", 0.2921, 0.4691, 0.8712], ["Ta", 0.7927, 0.4475, 0.8177], ["O", 0.157, 0.5983, 0.5289], ["Ta", 0.5246, 0.9781, 0.8045], ["Ta", 0.375, 0.958, 0.9008], ["O", 0.1949, 0.8128, 0.5503], ["O", 0.4418, 0.8102, 0.9015], ["Ta", 0.6196, 0.6038, 0.5081], ["O", 0.9633, 0.4652, 0.522], ["Ta", 0.8472, 0.3277, 0.7447], ["O", 0.8688, 0.3081, 0.8368], ["O", 0.0673, 0.0239, 0.9073], ["O", 0.3853, 0.0646, 0.7934], ["Ta", 0.1355, 0.7483, 0.504], ["Ta", 0.1482, 0.8106, 0.6031], ["Ta", 0.9676, 0.1029, 0.9439], ["O", 0.0075, 0.3075, 0.7468], ["O", 0.063, 0.9004, 0.4944], ["O", 0.16, 0.5916, 0.8175], ["O", 0.4076, 0.039, 0.5133], ["O", 0.6496, 0.1269, 0.6813], ["O", 0.4041, 0.7794, 0.6895], ["O", 0.8338, 0.6589, 0.7161], ["O", 0.2643, 0.0309, 0.866], ["Ta", 0.501, 0.3656, 0.5054], ["Ta", 0.4664, 0.6956, 0.9399], ["O", 0.0253, 0.8074, 0.9482], ["O", 0.8551, 0.6465, 0.9462], ["O", 0.5578, 0.1004, 0.6116], ["O", 0.3957, 0.0113, 0.6608], ["O", 0.8624, 0.001, 0.9591], ["O", 0.843, 0.7618, 0.7892], ["Ta", 0.8106, 0.8422, 0.8327], ["O", 0.2599, 0.7725, 0.4738], ["O", 0.0832, 0.3846, 0.8221], ["O", 0.5961, 0.7649, 0.5172], ["O", 0.7304, 0.3383, 0.7826], ["O", 0.4473, 0.3918, 0.4559], ["O", 0.7636, 0.1317, 0.5766], ["O", 0.4445, 0.5216, 0.9462], ["O", 0.2761, 0.7649, 0.7994], ["O", 0.0964, 0.1117, 0.9826], ["O", 0.5198, 0.4025, 0.8736], ["O", 0.5077, 0.9192, 0.4633], ["Ta", 0.0565, 0.0575, 0.4987], ["O", 0.4965, 0.285, 0.9486], ["O", 0.9123, 0.1045, 0.5136], ["O", 0.9147, 0.8474, 0.6818], ["O", 0.608, 0.9129, 0.713], ["O", 0.0968, 0.152, 0.8417], ["O", 0.2107, 0.2224, 0.7727], ["O", 0.9005, 0.4466, 0.4482], ["Ta", 0.0975, 0.9673, 0.8587], ["Ta", 0.7013, 0.153, 0.6275], ["O", 0.031, 0.833, 0.7544], ["O", 0.5996, 0.6458, 0.907], ["O", 0.2907, 0.4292, 0.7901], ["O", 0.5637, 0.6062, 0.4571], ["O", 0.4864, 0.51, 0.5268], ["O", 0.8071, 0.1758, 0.7334], ["O", 0.5945, 0.6569, 0.9839], ["Ta", 0.2728, 0.6086, 0.7751], ["O", 0.694, 0.4677, 0.9393], ["Ta", 0.5477, 0.9227, 0.515], ["O", 0.478, 0.8619, 0.774], ["O", 0.6677, 0.5485, 0.8142], ["O", 0.679, 0.5412, 0.5623]]}, "definitions": "The barrier for holes is the channel's valence edge less the insulator's, and that for electrons is the insulator's conduction edge less the channel's. By our own rule, the glass's valence edge passes over one filled level for every 20 anions, which in oxides usually puts it 0.2 to 0.7 eV under the highest, and with nitrogen can put it further. Its conduction edge passes over up to as many empty levels that are spread over fewer than ten atoms.", "run_times": ["r²SCAN and HSE06 on the channel's crystal in our DFT code (8 atoms): 322 s on 16 vCPUs (Intel Xeon).", "melt, quench and vibrations of the glass with PET-MAD, 6 runs (98 atoms): 900 to 1,981 s each on 4 vCPUs (AMD EPYC, Intel Xeon).", "r²SCAN relaxation of the glass in our DFT code, 6 runs (98 atoms): 135 to 507 s each on 16 vCPUs (AMD EPYC, Intel Xeon).", "levels of the glass in our DFT code, once with HSE06 and twice with dielectric-dependent PBE0, 6 runs (98 atoms): 205 to 414 s each on 16 vCPUs (AMD EPYC).", "melt and quench of the insulator on the channel with PET-MAD, 10 runs (233 atoms): 601 to 1,482 s each on 16 vCPUs (AMD EPYC, Intel Xeon).", "r²SCAN relaxation of the stack in our DFT code, 10 runs (233 atoms): 204 to 470 s each on 16 vCPUs (AMD EPYC, Intel Xeon)."]}